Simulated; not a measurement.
{"formula": "Sc2WNi9", "space_group": "P4/mmm", "property": "electric field gradients and quadrupole couplings", "method": {"name": "r²SCAN", "program": "our DFT code", "known_error": "In our tests on 74 crystals, 83 quadrupole couplings of various elements lay typically 10% from the measured ones, and within 25% four times in five, though small ones can be far off."}, "notes": ["The gradients are for atoms at rest. Vzz is the tensor's principal value of largest size. A coupling is the size of eQVzz/h, for the isotope's tabulated quadrupole moment Q (Stone, IAEA, INDC(NDS)-0833, 2021). A site's number counts its element's sites in the structure's order.", "Spin–orbit coupling is left out, which can move the gradients at and beside W. In our tests it moved some heavy elements' by next to nothing, and Bi's in Bi₂Se₃ by over half.", "The gradient at Ni1, Ni2, Ni3 and Ni4 is less sure than the known error says. In our repeats of gradients over 0.3 × 10²¹ V/m² that passed our other checks, our DFT code's and VASP's sizes differed by over a quarter at 17 of 48 sites of Ni and 12 of 44 of Ir, against 4% of all others.", "We haven't compared a gradient at W with measurement, so the known error doesn't cover it."], "caution": "Some of these results are doubtful; see the notes after them.", "values": {"sites": {"Sc": {"Vzz_1e21_V_per_m2": -0.08, "asymmetry": 0.0, "Vzz_axis": "along c", "isotope": "45Sc", "quadrupole_coupling_size_MHz": 0.41, "highest_NQR_line_MHz": 0.088}, "W": {"Vzz_1e21_V_per_m2": 2.38, "asymmetry": 0.0}, "Ni1": {"Vzz_1e21_V_per_m2": -2.73, "asymmetry": 0.0, "isotope": "61Ni", "quadrupole_coupling_size_MHz": 10.7, "highest_NQR_line_MHz": 5.35}, "Ni2": {"Vzz_1e21_V_per_m2": -4.07, "asymmetry": 0.31, "isotope": "61Ni", "quadrupole_coupling_size_MHz": 15.9, "highest_NQR_line_MHz": 8.1}, "Ni3": {"Vzz_1e21_V_per_m2": -3.57, "asymmetry": 0.0, "isotope": "61Ni", "quadrupole_coupling_size_MHz": 14.0, "highest_NQR_line_MHz": 6.99}, "Ni4": {"Vzz_1e21_V_per_m2": -3.21, "asymmetry": 0.36, "isotope": "61Ni", "quadrupole_coupling_size_MHz": 12.6, "highest_NQR_line_MHz": 6.43}}}, "structure": {"cell": {"a": 3.641, "c": 10.955}, "sites": [["Sc", "2g", 0, 0, 0.3364], ["W", "1a", 0, 0, 0], ["Ni", "1c", 0.5, 0.5, 0], ["Ni", "2e", 0, 0.5, 0.5], ["Ni", "2h", 0.5, 0.5, 0.3274], ["Ni", "4i", 0, 0.5, 0.1567]], "relaxed_in": "r²SCAN", "starting_structure": "a calculated one from the Alexandria database"}, "ground_state": {"method": "r²SCAN", "program": "our DFT code", "energy_above_hull_meV_per_atom": 21, "magnetic_order": "none"}, "notes_on_the_results": {"notes": ["At W, Ni1, Ni2, Ni3 and Ni4, a coarser mesh of k-points may change the gradient by up to a quarter, or by 0.04 × 10²¹ V/m² where it is small."]}, "run_times": {"this_property": ["Our DFT code, r²SCAN single point with electric field gradients (12 atoms, 1,296 k-points): 24 s on 16 vCPUs (AMD EPYC).", "Our DFT code, r²SCAN single point with electric field gradients (12 atoms, 588 k-points): 46 s on 4 vCPUs (AMD EPYC).", "Together these used 9.5 vCPU-minutes."]}}